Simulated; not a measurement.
{"formula": "YbFeON", "space_group": "Pca2_1", "property": "magnetic ground state among collinear orders", "method": {"name": "r²SCAN", "program": "dft", "known_error": "On compounds of Ce, Yb and the actinides in our tests, it told rightly whether a magnet has a net moment or is an antiferromagnet in 29 of 41, and gave moments to 30 of 43 that have no magnetic order. Its competing phases and elements may have used any of our builds. Put on one zero, their energies agreed within 0.13 meV per atom in nine of ten, but about one magnetic run in fifty ended in another state."}, "notes": ["The moments are spins alone, and a site's is that within a sphere whose radius is about 0.4 of its atom's shortest bond.", "The values with spin–orbit coupling rest on a further run, with no atom moved and the spins started along c. All the others leave it out.", "r²SCAN binds trivalent Yb too weakly, by about 0.6 eV for each Yb atom beyond its usual error, and divalent YbCl₂ by 0.4, in our tests against measurement. It also puts Yb's filled 4f levels too high, which narrows the gap of a compound of divalent Yb or closes it.", "Plain r²SCAN's moments in the antiferromagnetic metals that we tested were about right where the measured ones are large, but 1 to 2 μB too high where those are about 2 μB or less. Plain r²SCAN also gives moments, small or large, to many metals that have no magnetic order."], "caution": "Some of these results are doubtful; see the notes after them.", "values": {"magnetic_order": "antiferromagnetic", "kind_of_order_is_decided_in_this_method": false, "net_moment_μB_per_formula_unit": 0.0, "site_moments_μB": {"Yb": [0.3, -0.3], "Fe": [3.13, -3.13], "O": [0.07, -0.07], "N": [0.06, -0.06]}, "with_spin_orbit": {"sizes_of_spin_moments_μB": {"Yb": 0.21, "Fe": 3.11}}, "without_it_on_the_same_k_points": {"sizes_of_spin_moments_μB": {"Yb": 0.3, "Fe": 3.13}}, "list_of_orders": [{"order": "the ground state's order (spins opposed in none of the Fe–Fe pairs at 3.29 Å, all at 3.35 Å, all at 4.93 Å, none at 6.11 Å and all at 6.14 Å)", "energy_meV_per_magnetic_atom": -418}, {"order": "spins opposed in none of the Fe–Fe pairs at 3.29 Å, all at 3.35 Å, all at 4.93 Å, all at 6.11 Å and none at 6.14 Å", "energy_meV_per_magnetic_atom": -410}, {"order": "spins opposed in half of the Fe–Fe pairs at 3.29 Å, 3/4 at 3.35 Å, none at 4.93 Å, half at 6.11 Å and half at 6.14 Å", "energy_meV_per_magnetic_atom": -402}, {"order": "spins opposed in half of the Fe–Fe pairs at 3.29 Å, 3/4 at 3.35 Å, half at 4.93 Å, half at 6.11 Å and all at 6.14 Å (0.2 μB on Yb)", "energy_meV_per_magnetic_atom": -381}, {"order": "spins opposed in all of the Fe–Fe pairs at 3.29 Å, half at 3.35 Å, all at 4.93 Å, all at 6.11 Å and none at 6.14 Å", "energy_meV_per_magnetic_atom": -373}, {"order": "parallel spins", "energy_meV_per_magnetic_atom": 0}]}, "structure": {"cell": {"a": 5.936, "b": 6.809, "c": 5.423}, "sites": [["Yb", "4a", 0.0659, 0.1612, 0], ["Fe", "4a", 0.0941, 0.6056, -0.0197], ["O", "4a", 0.0712, 0.1314, 0.411], ["N", "4a", 0.1234, 0.5815, 0.3304]], "relaxed_in": "r²SCAN", "starting_structure": "a calculated one from the Open Quantum Materials Database"}, "ground_state": {"method": "r²SCAN", "program": "dft", "energy_above_hull_meV_per_atom": 185}, "notes_on_the_results": {"notes": ["A second start reached a lower form with another magnetic state, so the kind of order isn't decided.", "By their coarse meshes of k-points, the list's energies can be several meV off.", "Started from a learned potential's guess instead, DFT relaxes the crystal into another form, with space group Pca2_1 and 14.56 Å³ per atom, which is 29 meV per atom lower, and which the energy above the hull doesn't count. That form is ferrimagnetic, with moments of up to 2.63 μB within atomic spheres.", "Spins are parallel out to 3.27 Å, and opposed in all of the Fe–Fe pairs at 3.28 Å and in all at 3.30 Å. The spins form (100) layers 1.1 to 1.9 Å apart, two up and two down.", "This is the lowest state found from 59 collinear starts. The list's distances and energies, per Fe, are from rougher runs with fewer k-points, on the structure relaxed from parallel spins. With the two compared states relaxed and with the full k-points, this state lies 470 meV per Fe below parallel spins. The list leaves out further states, from −369 up.", "Spin–orbit coupling takes the ground state's density of states at the Fermi level from 0.41 to 1.12 per eV per atom. So large a change may come from a sharp peak, and is then unreliable."]}}